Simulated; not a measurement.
{"material": "amorphous SiO₂/largely crystalline HfO₂ with an oxide layer of 75% Ta and 25% Mg", "family": "dipole layers between amorphous silica and largely crystalline hafnia", "design": {"dopant": "Mg", "codopant": "Ta", "share": 75}, "added_cations_1e14_per_cm2": {"Mg": 1.81, "Ta": 5.44}, "method": "Learned potentials made this structure. NEP89 quenched the two films, and PET-MAD relaxed them, and then, with every mass set to 25 u, melted the middle of the stack at 5000 K, held it at 3200 K for 4.5 ps, cooled it to 1400 K in 9 ps and then to 100 K, and relaxed it. r²SCAN at 500 eV (PAW, Γ point, dipole correction) then relaxed it for up to 12 steps, towards 0.12 eV/Å. Atoms tagged 0 stayed where the potentials put them, and those tagged 2 moved as one body. The undoped stacks' and crystalline oxides' values were calculated beforehand in the DFT code, with the same PAW files. A threshold shift is the vacuum step of a blank, which is the same stack with a layer of HfO₂, less this stack's.", "check_against_measurements": "This method missed its check: for six elements, differences between mean shifts were 0.32 V off, where 0.25 was allowed and predicting no change gives 0.44. That supports a large change's direction, and not its size. The other quantities are unchecked.", "limits": "There is no silicon channel, gate metal or fixed charge, and the layer was put at the interface by hand. The potentials have no explicit long-range electrostatics. PET-MAD's energies favour large dipoles more than r²SCAN's do, so it probably exaggerates differences between layers. The slab's free faces can set its gap. The melt's height is fixed by an assumed volume for each oxide, which the added thickness mostly repeats.", "note": "This is one small glass. Its step scatters from glass to glass by 0.6 to 1.2 V, depending on the layer, so only the mean of many is a prediction. A state's shares are as the DFT code divides it among the atoms, and another division would give other shares.", "zero_of_the_shifts": "The blank only adds HfO₂ to HfO₂, which should shift nothing, yet its vacuum step lies 0.26 ± 0.05 V from that of the stack with no layer, for an unknown cause. So the zero of these shifts is unsure by about that much, and those from the blank were mostly more negative than the measured ones. This layer's mean shift is negative from the blank and positive from the stack with no layer, so the calculation doesn't show which way it moves a threshold.", "threshold_shift_of_all_cells_V": {"mean": -0.148, "standard_error": 0.067, "cells": 127, "mean_from_the_stack_with_no_layer": 0.116}, "r2SCAN": {"vacuum_step_hafnia_less_silica_eV": -1.573, "slab_gap_eV": 3.669, "highest_filled_state_shares": {"O": 0.94, "Si": 0.02, "Hf": 0.02, "Ta": 0.01, "Mg": 0.01}, "lowest_empty_state_shares": {"O": 0.34, "Si": 0.0, "Hf": 0.09, "Ta": 0.56, "Mg": 0.01}, "threshold_shift_V": 0.002, "largest_force_left_eV_per_angstrom": 0.044, "dopants": {"Mg": {"effective_coordination_number": 4.0, "oxygen_bond_angstrom": 1.978, "share_of_its_oxygens_on_Si": 0.33, "share_of_its_oxygens_on_Hf": 0.67}, "Ta": {"effective_coordination_number": 5.32, "oxygen_bond_angstrom": 1.955, "share_of_its_oxygens_on_Si": 0.21, "share_of_its_oxygens_on_Hf": 0.68}}, "Si_O_Si_bridges": 44, "oxygens_on_one_Si": 8, "O_O_bonds": 0}, "structure_from_the_learned_potentials": {"cell_angstrom": [10.5, 10.5, 29.0], "elements": "O Si Si O O Si Si O O Si O O O O O O Si Si O O O O O Si O O O O O Si O O Si Si Si O O O O O Si O Si O O Si O Si O O O O O O Si Si Si O Si O Si O O O O O Si Si Si O O O O O O O Hf O O Hf Hf O Hf O Hf O O Hf O O O Hf O O Hf O Hf O O Hf O O O O Hf O O O Hf Hf O O O Hf O Hf O Hf O O O Hf O Hf O Hf O O O Hf O O Hf O O Hf O Hf O O O Hf O O O O O O O O O O O Ta O Ta Ta O Ta Mg O O O O Ta Ta Mg O O", "tags": "0111011010010010000011001111000001011000110100110100011000110100110110001221211212112121121222211112112222122112222121112112211212111221221121221111111111111111111111111", "positions_angstrom": [[3.617, 1.126, 7.371], [1.819, 4.313, 14.931], [10.334, 1.39, 11.765], [7.067, 6.73, 13.125], [2.63, 7.328, 5.545], [6.919, 5.835, 11.776], [2.553, 2.634, 11.317], [6.095, 4.151, 5.782], [5.432, 8.734, 14.403], [1.507, 3.139, 6.167], [9.418, 0.23, 5.998], [1.992, 8.281, 10.026], [2.141, 4.634, 5.928], [0.182, 6.115, 5.99], [6.073, 2.791, 10.129], [10.441, 2.784, 5.835], [6.279, 2.517, 5.972], [1.749, 6.162, 6.321], [7.219, 9.412, 6.85], [8.988, 1.961, 7.921], [1.394, 1.822, 12.12], [9.202, 2.201, 12.578], [2.459, 2.173, 5.271], [8.832, 9.543, 6.951], [6.136, 4.471, 12.166], [4.343, 8.483, 11.023], [9.075, 8.122, 10.67], [2.618, 6.667, 11.997], [9.32, 8.074, 6.555], [2.61, 7.685, 8.64], [4.846, 8.746, 6.312], [6.202, 2.205, 7.571], [6.778, 5.261, 6.772], [8.738, 9.583, 11.334], [9.443, 6.507, 6.926], [1.239, 5.026, 13.509], [8.097, 0.243, 10.337], [1.699, 2.822, 7.762], [9.465, 6.393, 8.558], [7.808, 2.2, 5.52], [1.507, 5.471, 11.967], [5.933, 6.498, 10.706], [3.26, 8.761, 6.088], [0.284, 6.048, 11.023], [5.09, 1.649, 5.255], [9.194, 1.832, 6.297], [2.803, 1.822, 9.926], [2.792, 8.193, 11.467], [9.324, 9.931, 8.45], [8.292, 5.635, 10.94], [3.969, 6.852, 8.954], [2.619, 8.9, 7.566], [6.53, 4.688, 8.272], [10.235, 1.609, 10.127], [5.695, 3.007, 11.667], [3.077, 2.262, 8.398], [6.088, 8.315, 7.218], [6.265, 6.781, 6.727], [9.443, 6.568, 10.239], [2.108, 4.175, 11.158], [3.602, 1.123, 5.74], [4.089, 2.68, 12.016], [8.343, 5.433, 6.428], [1.749, 6.509, 7.928], [1.3, 8.283, 14.946], [2.397, 9.239, 12.62], [5.746, 3.326, 8.649], [9.132, 0.884, 9.182], [5.084, 7.558, 9.919], [5.972, 8.356, 8.85], [3.092, 10.142, 5.238], [4.138, 3.494, 8.498], [1.498, 4.248, 18.205], [0.3, 7.835, 21.739], [0.349, 9.586, 23.694], [1.341, 7.981, 17.801], [1.715, 9.584, 22.219], [8.271, 4.08, 14.199], [4.028, 5.114, 18.721], [6.964, 2.578, 22.237], [8.101, 9.455, 17.88], [5.552, 0.832, 21.749], [8.16, 2.601, 18.44], [9.822, 9.791, 16.625], [9.555, 4.328, 23.329], [9.352, 6.103, 19.844], [8.407, 9.582, 23.759], [0.089, 7.847, 19.553], [6.787, 7.852, 18.18], [8.075, 4.327, 21.95], [6.826, 4.212, 18.294], [6.964, 6.078, 22.237], [3.15, 9.582, 23.753], [8.409, 6.082, 23.759], [1.714, 2.583, 22.216], [6.693, 9.544, 20.082], [5.417, 7.966, 19.657], [1.973, 0.734, 18.194], [10.379, 6.038, 15.939], [6.967, 9.58, 22.232], [1.501, 9.484, 19.983], [4.352, 2.41, 19.285], [5.594, 2.578, 23.709], [5.548, 4.327, 21.751], [1.713, 6.084, 22.218], [2.83, 7.835, 21.935], [3.807, 7.707, 18.417], [8.078, 7.83, 21.945], [9.554, 7.83, 23.329], [5.396, 4.128, 19.658], [6.436, 6.11, 20.056], [5.549, 7.823, 21.75], [8.408, 2.577, 23.762], [9.556, 0.831, 23.328], [5.594, 6.076, 23.71], [5.331, 10.332, 15.76], [0.298, 4.333, 21.737], [5.56, 0.768, 19.538], [9.942, 1.518, 17.912], [7.666, 9.39, 12.569], [0.351, 2.584, 23.694], [0.113, 4.357, 19.632], [6.755, 2.459, 20.122], [4.297, 4.332, 23.331], [5.593, 9.58, 23.7], [2.482, 6.002, 17.899], [8.477, 2.676, 16.199], [2.832, 0.832, 21.933], [9.489, 9.68, 19.453], [4.297, 7.831, 23.331], [1.441, 6.205, 19.936], [3.974, 0.411, 14.284], [0.338, 0.832, 19.599], [2.828, 4.336, 21.935], [0.35, 6.082, 23.695], [10.193, 1.327, 15.945], [0.303, 0.838, 21.737], [4.298, 0.83, 23.329], [2.4, 5.442, 15.998], [1.456, 2.554, 20.144], [8.081, 0.83, 21.942], [7.861, 6.054, 18.402], [3.151, 2.583, 23.746], [3.151, 6.085, 23.75], [10.095, 10.264, 11.947], [6.147, 1.629, 15.139], [4.112, 9.714, 19.868], [9.304, 4.396, 17.925], [1.215, 0.618, 14.83], [9.278, 7.618, 17.841], [7.2, 0.798, 18.164], [8.829, 0.763, 14.624], [8.965, 7.966, 14.797], [2.42, 9.816, 14.466], [9.425, 2.681, 19.974], [7.231, 8.372, 14.084], [9.109, 4.6, 15.865], [4.72, 0.05, 17.725], [7.81, 2.219, 14.085], [2.601, 2.666, 18.556], [0.443, 3.448, 15.512], [7.162, 9.433, 15.973], [3.228, 9.441, 16.237], [6.417, 2.016, 12.695], [2.957, 9.533, 18.267], [10.369, 7.947, 16.058], [4.441, 2.262, 14.076], [7.754, 5.757, 16.362], [2.995, 3.291, 14.651]]}, "structure_after_r2SCAN": {"cell_angstrom": [10.5, 10.5, 29.0], "elements": "O Si Si O O Si Si O O Si O O O O O O Si Si O O O O O Si O O O O O Si O O Si Si Si O O O O O Si O Si O O Si O Si O O O O O O Si Si Si O Si O Si O O O O O Si Si Si O O O O O O O Hf O O Hf Hf O Hf O Hf O O Hf O O O Hf O O Hf O Hf O O Hf O O O O Hf O O O Hf Hf O O O Hf O Hf O Hf O O O Hf O Hf O Hf O O O Hf O O Hf O O Hf O Hf O O O Hf O O O O O O O O O O O Ta O Ta Ta O Ta Mg O O O O Ta Ta Mg O O", "tags": "0111011010010010000011001111000001011000110100110100011000110100110110001221211212112121121222211112112222122112222121112112211212111221221121221111111111111111111111111", "positions_angstrom": [[3.617, 1.126, 7.371], [1.9, 4.113, 14.769], [10.391, 1.314, 11.696], [7.135, 6.599, 13.051], [2.63, 7.328, 5.545], [6.949, 5.742, 11.695], [2.578, 2.578, 11.267], [6.095, 4.151, 5.782], [5.518, 8.573, 14.275], [1.507, 3.139, 6.167], [9.418, 0.23, 5.998], [1.977, 8.263, 10.012], [2.141, 4.634, 5.928], [0.182, 6.115, 5.99], [6.114, 2.733, 10.091], [10.441, 2.784, 5.835], [6.279, 2.517, 5.972], [1.749, 6.162, 6.321], [7.219, 9.412, 6.85], [8.988, 1.961, 7.921], [1.422, 1.782, 12.088], [9.234, 2.092, 12.501], [2.459, 2.173, 5.271], [8.832, 9.543, 6.951], [6.132, 4.408, 12.096], [4.365, 8.43, 11.016], [9.094, 8.065, 10.626], [2.652, 6.592, 11.93], [9.32, 8.074, 6.555], [2.61, 7.685, 8.64], [4.846, 8.746, 6.312], [6.202, 2.205, 7.571], [6.778, 5.261, 6.772], [8.778, 9.535, 11.267], [9.443, 6.507, 6.926], [1.308, 4.863, 13.381], [8.124, 0.239, 10.33], [1.699, 2.822, 7.762], [9.465, 6.393, 8.558], [7.808, 2.2, 5.52], [1.553, 5.389, 11.866], [5.976, 6.447, 10.642], [3.26, 8.761, 6.088], [0.313, 5.993, 10.98], [5.09, 1.649, 5.255], [9.194, 1.832, 6.297], [2.817, 1.744, 9.894], [2.813, 8.121, 11.412], [9.324, 9.931, 8.45], [8.327, 5.543, 10.878], [3.969, 6.852, 8.954], [2.619, 8.9, 7.566], [6.53, 4.688, 8.272], [10.289, 1.575, 10.074], [5.704, 2.942, 11.616], [3.077, 2.262, 8.398], [6.088, 8.315, 7.218], [6.265, 6.781, 6.727], [9.466, 6.514, 10.214], [2.152, 4.116, 11.025], [3.602, 1.123, 5.74], [4.108, 2.619, 11.944], [8.343, 5.433, 6.428], [1.749, 6.509, 7.928], [1.416, 8.089, 14.764], [2.4, 9.193, 12.518], [5.746, 3.326, 8.649], [9.142, 0.883, 9.166], [5.108, 7.525, 9.904], [5.972, 8.356, 8.85], [3.092, 10.142, 5.238], [4.138, 3.494, 8.498], [1.624, 3.996, 17.975], [0.435, 7.569, 21.505], [0.484, 9.32, 23.46], [1.457, 7.743, 17.605], [1.85, 9.318, 21.985], [8.308, 3.932, 14.054], [4.158, 4.845, 18.472], [7.099, 2.311, 22.004], [8.193, 9.205, 17.751], [5.688, 0.566, 21.515], [8.275, 2.364, 18.24], [9.921, 9.572, 16.466], [9.69, 4.062, 23.096], [9.488, 5.849, 19.643], [8.543, 9.316, 23.525], [0.212, 7.587, 19.34], [6.888, 7.584, 17.964], [8.21, 4.061, 21.717], [6.947, 3.963, 18.064], [7.099, 5.812, 22.003], [3.286, 9.316, 23.52], [8.544, 5.816, 23.525], [1.85, 2.317, 21.982], [6.852, 9.28, 19.83], [5.541, 7.702, 19.437], [2.094, 0.478, 17.991], [10.491, 5.843, 15.786], [7.102, 9.313, 21.999], [1.655, 9.219, 19.768], [4.482, 2.156, 19.061], [5.729, 2.312, 23.476], [5.683, 4.061, 21.517], [1.849, 5.818, 21.985], [2.965, 7.569, 21.701], [3.923, 7.445, 18.23], [8.213, 7.563, 21.712], [9.689, 7.564, 23.095], [5.52, 3.876, 19.422], [6.562, 5.844, 19.834], [5.684, 7.557, 21.517], [8.543, 2.311, 23.529], [9.691, 0.565, 23.094], [5.73, 5.81, 23.476], [5.435, 10.134, 15.624], [0.433, 4.067, 21.504], [5.685, 0.526, 19.338], [10.052, 1.294, 17.713], [7.7, 9.307, 12.481], [0.486, 2.318, 23.461], [0.245, 4.098, 19.405], [6.884, 2.218, 19.902], [4.432, 4.066, 23.098], [5.728, 9.314, 23.466], [2.606, 5.762, 17.694], [8.573, 2.473, 15.998], [2.967, 0.566, 21.699], [9.643, 9.434, 19.268], [4.432, 7.565, 23.098], [1.576, 5.942, 19.707], [4.077, 0.245, 14.178], [0.465, 0.59, 19.373], [2.963, 4.07, 21.701], [0.485, 5.816, 23.462], [10.258, 1.085, 15.754], [0.438, 0.571, 21.503], [4.433, 0.564, 23.096], [2.511, 5.25, 15.8], [1.594, 2.302, 19.909], [8.216, 0.564, 21.709], [7.988, 5.809, 18.201], [3.286, 2.317, 23.512], [3.286, 5.819, 23.517], [10.157, 10.189, 11.856], [6.233, 1.437, 15.074], [4.256, 9.443, 19.7], [9.426, 4.156, 17.722], [1.334, 0.466, 14.725], [9.385, 7.393, 17.662], [7.323, 0.568, 17.964], [8.865, 0.54, 14.464], [9.102, 7.798, 14.596], [2.526, 9.655, 14.365], [9.548, 2.433, 19.774], [7.334, 8.237, 13.974], [9.228, 4.41, 15.678], [4.832, -0.204, 17.576], [7.871, 2.056, 13.992], [2.734, 2.409, 18.312], [0.52, 3.259, 15.321], [7.267, 9.228, 15.848], [3.341, 9.207, 16.1], [6.4, 1.944, 12.658], [3.073, 9.274, 18.114], [10.486, 7.754, 15.87], [4.557, 2.088, 13.976], [7.875, 5.577, 16.177], [3.07, 3.078, 14.519]]}, "run_times": ["melt and quench of 2 cells with the learned potential PET-MAD, 64 runs (169 atoms): 2,224 to 4,476 s each on 4 vCPUs (AMD EPYC, Intel Xeon).", "r²SCAN relaxation, 128 runs (169 atoms): 119 to 1,225 s each on 16 vCPUs (AMD EPYC, Intel Xeon).", "HSE06 single point, 4 runs (169 atoms): 440 to 830 s each on 16 vCPUs (AMD EPYC, Intel Xeon)."]}